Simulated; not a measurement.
{"material": "amorphous Al₀.₅Ca₀.₅O₀.₇₆N₀.₃₃ on 4H-SiC", "family": "amorphous insulators on GaN and silicon carbide", "design": {"channel": "4H-SiC", "host": "Al", "guest": "Ca", "share": 0.5, "nitrogen": 0.3}, "what": "one cell of amorphous Al₀.₅Ca₀.₅O₀.₇₆N₀.₃₃", "formula": "Al29Ca29N19O44", "method": "Quenched from the melt with the learned potential PET-MAD, which also gave the vibrations, and relaxed with its cell in r²SCAN (our DFT code). The gap with vibrations is from one snapshot, so its difference from the gap at rest is noisy. A gap is at Γ. It passes over one filled level for every 20 anions, and up to as many empty ones that are spread over fewer than ten atoms. Our DFT code is version 0.2.0, and VASP is version 6.6.1, in our patched build r10. PET-MAD gives forces in two ways, as the gradient of its energy and by a quicker direct prediction, which needn't agree with it. This cell was quenched with the gradient, and the glasses in the method's own check against measurements with the direct forces. The optical permittivity is from r²SCAN in VASP.", "check_against_measurements": {"summary": "Barriers for holes were compared with 18 photoemission values from three groups, mostly of simple oxides on GaN. A change of insulator within one group's values was 0.63 eV off, against 1.03 eV for predicting no change, but among the metal oxides alone it was hardly better than predicting no change. Barriers for electrons failed the same check (1.6 eV off, no better than no change), and oxynitrides, the interface's own dipole and the other properties are unchecked.", "properties": {"barrier for holes": {"bar": "missed, with an error in a change of 0.63 eV, where 0.5 was allowed and predicting no change gives 1.03", "least_change_taken_as_resolved": "0.65 eV"}}, "failed": {"barrier for electrons": "an error in a change of 1.63 eV, against a bar of 0.50 and 1.60 for predicting no change"}}, "known_limit": "Against 12 measured cases on GaN and SiC, ten of this method's conduction edges were within about 0.8 eV, as often high as low. MgO's was about 3 eV too low, and that of an oxide of Al and Ti 1.5 eV too high. So a change in the barrier for electrons between insulators was no better than predicting none.", "caveats": ["By our own rule, a cell is partly crystallised if its cations' strongest Bragg peak is over half a perfect crystal's. Glassy ones have 0.15 to 0.4 of it, and some lie between.", "The hybrid's gaps of these glasses can miss those of real films by about 2 eV either way. Silica's is 9.9 eV against a measured 8.9 (Afanas'ev and Stesmans, 2000), and MgO's barriers on GaN are 2.3 eV for holes and 0.1 for electrons, against a measured 1.2 and 2.8 (Supardan and colleagues, 2019)."], "quench_ps": 13.8, "partly_crystallised": false, "density_g_cm3": 2.948, "optical_permittivity_zz": 3.452, "gap_ev": {"r2scan": 2.744, "hse06": 3.51, "dielectric_dependent_pbe0": 4.546, "dielectric_dependent_pbe0_with_vibrations": 4.315}, "cations": {"Al": {"anions_around": 3.931, "median_bond_angstrom": 1.825}, "Ca": {"anions_around": 5.621, "median_bond_angstrom": 2.437}}, "largest_force_left_ev_angstrom": 0.024, "structure_from_learned_potential": {"lattice_angstrom": [[11.839, 0.0, 0.0], [0.0, 11.839, 0.0], [0.0, 0.0, 11.839]], "sites_fractional": [["O", 0.6133, 0.3482, 0.9899], ["Al", 0.784, 0.5077, 0.4421], ["N", 0.3144, 0.8409, 0.4107], ["O", 0.9987, 0.2974, 0.9469], ["Al", 0.0744, 0.9434, 0.1758], ["O", 0.5743, 0.5862, 0.9561], ["Al", 0.2168, 0.3925, 0.5682], ["Ca", 0.5954, 0.3394, 0.1861], ["O", 0.9314, 0.9194, 0.1419], ["Al", 0.312, 0.2933, 0.1325], ["Ca", 0.1187, 0.4018, 0.3263], ["O", 0.4026, 0.4124, 0.1576], ["N", 0.7853, 0.2493, 0.2037], ["Ca", 0.035, 0.8353, 0.6861], ["O", 0.3522, 0.6029, 0.0271], ["O", 0.8542, 0.8756, 0.666], ["O", 0.467, 0.8216, 0.0565], ["O", 0.195, 0.7986, 0.8259], ["Al", 0.4723, 0.3332, 0.7035], ["Al", 0.1616, 0.8746, 0.4467], ["O", 0.0999, 0.0878, 0.1254], ["O", 0.712, 0.0643, 0.7367], ["N", 0.9491, 0.5397, 0.4584], ["N", 0.4427, 0.2503, 0.8365], ["N", 0.1449, 0.2688, 0.5091], ["Al", 0.8887, 0.3719, 0.8726], ["Ca", 0.7415, 0.4699, 0.7216], ["Ca", 0.2975, 0.6418, 0.435], ["Al", 0.3823, 0.9733, 0.4614], ["Al", 0.1615, 0.0317, 0.9978], ["Ca", 0.9786, 0.24, 0.1443], ["Al", 0.5583, 0.6182, 0.8042], ["N", 0.1121, 0.9831, 0.5549], ["Al", 0.683, 0.9855, 0.3724], ["Ca", 0.6515, 0.1824, 0.885], ["Ca", 0.3643, 0.2981, 0.4147], ["N", 0.7499, 0.7446, 0.1426], ["Al", 0.3736, 0.5559, 0.1767], ["O", 0.2556, 0.4625, 0.4436], ["Ca", 0.2274, 0.0002, 0.7325], ["O", 0.3312, 0.3515, 0.6516], ["N", 0.7637, 0.3465, 0.4566], ["O", 0.6873, 0.496, 0.1374], ["Ca", 0.9708, 0.1523, 0.7989], ["O", 0.1415, 0.1615, 0.7275], ["Ca", 0.9044, 0.9791, 0.4975], ["O", 0.7717, 0.1039, 0.4216], ["Al", 0.7311, 0.9179, 0.7465], ["O", 0.7983, 0.2759, 0.8026], ["Al", 0.9028, 0.7743, 0.1192], ["Al", 0.8211, 0.237, 0.3541], ["Ca", 0.3877, 0.8901, 0.9122], ["O", 0.4834, 0.662, 0.5241], ["O", 0.6163, 0.8697, 0.6647], ["N", 0.0924, 0.7293, 0.487], ["Al", 0.6548, 0.6232, 0.2029], ["Al", 0.6844, 0.4769, 0.9914], ["O", 0.51, 0.4301, 0.4732], ["O", 0.254, 0.6182, 0.2394], ["O", 0.9866, 0.6452, 0.7089], ["N", 0.8219, 0.4956, 0.9317], ["O", 0.1036, 0.9361, 0.3188], ["O", 0.4151, 0.1917, 0.0931], ["Al", 0.0967, 0.1413, 0.5866], ["Ca", 0.7649, 0.1998, 0.6242], ["O", 0.9723, 0.2558, 0.3403], ["N", 0.7643, 0.8542, 0.4011], ["O", 0.0519, 0.4382, 0.132], ["Ca", 0.1554, 0.1306, 0.3464], ["Ca", 0.7356, 0.7429, 0.5811], ["O", 0.5163, 0.0308, 0.9387], ["Al", 0.4851, 0.6763, 0.0453], ["Al", 0.1026, 0.8407, 0.9387], ["Al", 0.0044, 0.6643, 0.3757], ["N", 0.1799, 0.8794, 0.0713], ["O", 0.6578, 0.0201, 0.2211], ["O", 0.2349, 0.3245, 0.0084], ["O", 0.4467, 0.7195, 0.8142], ["Ca", 0.2488, 0.2785, 0.8138], ["O", 0.2369, 0.2763, 0.2552], ["O", 0.379, 0.9772, 0.618], ["Al", 0.5462, 0.5348, 0.5693], ["Ca", 0.542, 0.7723, 0.3787], ["O", 0.1359, 0.5052, 0.6384], ["Al", 0.7419, 0.1181, 0.1528], ["Ca", 0.478, 0.0941, 0.269], ["O", 0.6988, 0.5503, 0.5579], ["N", 0.7371, 0.6064, 0.3336], ["Ca", 0.9653, 0.3427, 0.5375], ["Ca", 0.8845, 0.9647, 0.964], ["O", 0.75, 0.8657, 0.8849], ["N", 0.1282, 0.5147, 0.8975], ["N", 0.5001, 0.6457, 0.202], ["O", 0.9829, 0.7546, 0.9877], ["N", 0.9644, 0.6896, 0.234], ["O", 0.9494, 0.4132, 0.7369], ["O", 0.572, 0.256, 0.606], ["N", 0.5367, 0.9692, 0.424], ["Al", 0.4192, 0.1416, 0.948], ["Al", 0.6058, 0.3179, 0.4657], ["Al", 0.0398, 0.606, 0.571], ["Ca", 0.6382, 0.9107, 0.041], ["N", 0.0584, 0.9834, 0.8857], ["Ca", 0.1194, 0.6265, 0.099], ["O", 0.9454, 0.1564, 0.6043], ["O", 0.5447, 0.2483, 0.3483], ["N", 0.5268, 0.4845, 0.7245], ["O", 0.7565, 0.0844, 0.0146], ["O", 0.2849, 0.072, 0.9237], ["Al", 0.7974, 0.7458, 0.2996], ["Al", 0.0491, 0.518, 0.7682], ["O", 0.3349, 0.098, 0.3933], ["Ca", 0.4456, 0.4114, 0.9526], ["Al", 0.1045, 0.3988, 0.9947], ["Ca", 0.4481, 0.802, 0.6408], ["Ca", 0.5522, 0.0503, 0.6187], ["Ca", 0.8338, 0.688, 0.8716], ["Ca", 0.2789, 0.6286, 0.8446], ["Ca", 0.8701, 0.5066, 0.1705], ["Ca", 0.3167, 0.8102, 0.2041], ["O", 0.6929, 0.6533, 0.7576]]}, "structure_after_r2scan": {"lattice_angstrom": [[11.798, 0.152, 0.244], [0.152, 11.868, -0.084], [0.244, -0.084, 11.733]], "sites_fractional": [["O", 0.6149, 0.3503, 0.9867], ["Al", 0.7821, 0.5073, 0.4401], ["N", 0.3207, 0.8385, 0.416], ["O", 0.0045, 0.3007, 0.9427], ["Al", 0.0733, 0.9423, 0.172], ["O", 0.5748, 0.5873, 0.9612], ["Al", 0.2164, 0.395, 0.569], ["Ca", 0.5986, 0.3333, 0.1832], ["O", 0.9292, 0.9233, 0.1432], ["Al", 0.3141, 0.2936, 0.1304], ["Ca", 0.1202, 0.406, 0.3256], ["O", 0.4015, 0.4115, 0.1584], ["N", 0.7901, 0.241, 0.2018], ["Ca", 0.0363, 0.8355, 0.6836], ["O", 0.3489, 0.6049, 0.0325], ["O", 0.8561, 0.8771, 0.6638], ["O", 0.463, 0.8231, 0.0667], ["O", 0.1971, 0.7926, 0.8149], ["Al", 0.4707, 0.3344, 0.7029], ["Al", 0.1654, 0.8741, 0.4456], ["O", 0.0971, 0.0862, 0.1252], ["O", 0.712, 0.066, 0.7349], ["N", 0.947, 0.5449, 0.4593], ["N", 0.4452, 0.2478, 0.8335], ["N", 0.1472, 0.2718, 0.5088], ["Al", 0.8922, 0.374, 0.8709], ["Ca", 0.7437, 0.4698, 0.7208], ["Ca", 0.2975, 0.6391, 0.4421], ["Al", 0.3831, 0.9743, 0.4634], ["Al", 0.1575, 0.0307, 0.9929], ["Ca", 0.983, 0.2451, 0.1439], ["Al", 0.5585, 0.6192, 0.8102], ["N", 0.1128, 0.9861, 0.5503], ["Al", 0.6871, 0.9812, 0.3734], ["Ca", 0.6531, 0.1834, 0.8867], ["Ca", 0.3617, 0.2936, 0.4114], ["N", 0.7513, 0.7388, 0.1412], ["Al", 0.3702, 0.5551, 0.1822], ["O", 0.2576, 0.4602, 0.441], ["Ca", 0.2223, 0.9977, 0.731], ["O", 0.3291, 0.3539, 0.6537], ["N", 0.7632, 0.3472, 0.4548], ["O", 0.6849, 0.4921, 0.1424], ["Ca", 0.9662, 0.1503, 0.7987], ["O", 0.1387, 0.1614, 0.7264], ["Ca", 0.9056, 0.9788, 0.4996], ["O", 0.7725, 0.1019, 0.4224], ["Al", 0.7293, 0.9196, 0.7456], ["O", 0.8024, 0.2789, 0.8022], ["Al", 0.9026, 0.7782, 0.12], ["Al", 0.8236, 0.2333, 0.3528], ["Ca", 0.3791, 0.8877, 0.9237], ["O", 0.4754, 0.6619, 0.535], ["O", 0.6176, 0.8709, 0.6651], ["N", 0.0903, 0.7318, 0.4869], ["Al", 0.6507, 0.6221, 0.2066], ["Al", 0.6837, 0.4773, 0.9947], ["O", 0.5089, 0.4316, 0.4766], ["O", 0.2458, 0.6176, 0.2469], ["O", 0.9815, 0.6494, 0.7129], ["N", 0.8244, 0.4973, 0.9376], ["O", 0.1193, 0.926, 0.309], ["O", 0.4185, 0.1897, 0.0893], ["Al", 0.0985, 0.1437, 0.5848], ["Ca", 0.7636, 0.2002, 0.6221], ["O", 0.9751, 0.2524, 0.3405], ["N", 0.7725, 0.8528, 0.4039], ["O", 0.0524, 0.4415, 0.1328], ["Ca", 0.1546, 0.1298, 0.3423], ["Ca", 0.7413, 0.7415, 0.5799], ["O", 0.5127, 0.0239, 0.9324], ["Al", 0.4805, 0.6778, 0.0517], ["Al", 0.1047, 0.8378, 0.9316], ["Al", 0.0044, 0.6684, 0.3756], ["N", 0.1813, 0.8788, 0.0611], ["O", 0.6658, 0.0134, 0.2215], ["O", 0.2386, 0.3285, 0.0076], ["O", 0.4476, 0.7223, 0.8237], ["Ca", 0.2477, 0.272, 0.8135], ["O", 0.2357, 0.2735, 0.2535], ["O", 0.3783, 0.9813, 0.6198], ["Al", 0.5427, 0.5354, 0.5738], ["Ca", 0.5323, 0.7723, 0.3841], ["O", 0.139, 0.5148, 0.6372], ["Al", 0.7535, 0.1078, 0.1531], ["Ca", 0.4846, 0.0904, 0.2681], ["O", 0.6948, 0.5506, 0.5601], ["N", 0.7337, 0.607, 0.3347], ["Ca", 0.964, 0.3424, 0.5346], ["Ca", 0.8834, 0.9558, 0.9596], ["O", 0.7472, 0.8649, 0.8825], ["N", 0.1296, 0.5189, 0.8975], ["N", 0.4942, 0.6446, 0.208], ["O", 0.9819, 0.7586, 0.9839], ["N", 0.9627, 0.694, 0.2346], ["O", 0.9534, 0.4194, 0.7356], ["O", 0.5715, 0.2559, 0.6037], ["N", 0.5386, 0.9696, 0.4253], ["Al", 0.4179, 0.1388, 0.9427], ["Al", 0.605, 0.3182, 0.4639], ["Al", 0.0361, 0.6087, 0.5717], ["Ca", 0.6323, 0.9118, 0.0384], ["N", 0.0591, 0.9811, 0.8809], ["Ca", 0.1271, 0.627, 0.0966], ["O", 0.946, 0.1596, 0.6026], ["O", 0.546, 0.2469, 0.3476], ["N", 0.5208, 0.4862, 0.7314], ["O", 0.7549, 0.0803, 0.0107], ["O", 0.2816, 0.0756, 0.9204], ["Al", 0.7977, 0.7415, 0.2999], ["Al", 0.0499, 0.524, 0.7701], ["O", 0.334, 0.0943, 0.3895], ["Ca", 0.4457, 0.4115, 0.9508], ["Al", 0.1063, 0.4021, 0.9926], ["Ca", 0.4484, 0.8071, 0.6511], ["Ca", 0.5497, 0.0529, 0.6229], ["Ca", 0.8301, 0.687, 0.8751], ["Ca", 0.2849, 0.6219, 0.8353], ["Ca", 0.8702, 0.5195, 0.1555], ["Ca", 0.3055, 0.8132, 0.2127], ["O", 0.6937, 0.6509, 0.7604]]}, "run_times": ["r²SCAN and HSE06 on the channel's crystal in our DFT code (8 atoms): 8 s on 16 vCPUs (Intel Xeon).", "melt and quench of the insulator on the channel with PET-MAD, 10 runs (295 atoms): 823 to 1,951 s each on 16 vCPUs (AMD EPYC, Intel Xeon).", "r²SCAN relaxation of the stack in our DFT code, 10 runs (391 atoms): 175 to 945 s each on 16 vCPUs (AMD EPYC, Intel Xeon).", "melt, quench and vibrations of the glass with PET-MAD, on its energy's gradient, 6 runs (121 atoms): 3,616 to 4,024 s each on 4 vCPUs (AMD EPYC).", "r²SCAN relaxation of the glass in our DFT code, 6 runs (121 atoms): 118 to 326 s each on 16 vCPUs (AMD EPYC, Intel Xeon).", "levels of the glass in our DFT code, once with HSE06 and twice with dielectric-dependent PBE0, 6 runs (121 atoms): 220 to 480 s each on 16 vCPUs (AMD EPYC, Intel Xeon)."]}